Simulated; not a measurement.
{"formula": "SrLaNpO6", "space_group": "P-31c", "property": "effective masses", "method": {"name": "r²SCAN without spin–orbit coupling or phonons, as the bare bands' conductivity masses, averaged over each edge's carriers at 300 K", "program": "The DFT code and BoltzTraP2 26.3.1"}, "notes": ["A carrier's mass is the harmonic mean over directions.", "The distance to the next band is the least at one k-point, among the states within 0.1 eV of the edge.", "Values are capped at 50 mₑ. A heavier mass is only rough, and the interpolation's noise can make it far too light.", "In reality an actinide's 5f bands are much changed by spin–orbit coupling and by correlation, which are left out, so the figures for any edge that is made of them are only a rough guide.", "The remaining notes are on the crystal's structure and ground state.", "Where empty 5f levels set the gap, that in r²SCAN can be far narrower than a hybrid functional's, and we haven't tested it against measurement.", "With spin–orbit coupling a gap in r²SCAN is usually too narrow, so it needn't be nearer the real one than the gap without."], "caution": "Some of these results are doubtful; see the notes after them.", "structure": {"cell": {"a": 6.005, "c": 9.412}, "sites": [["Sr", "2c", "1/3", "2/3", 0.25], ["La", "2b", 0, 0, 0], ["Np", "2d", "2/3", "1/3", 0.25], ["O", "12i", 0.0578, 0.3786, 0.6333]], "relaxed_in": "r²SCAN", "starting_structure": "a calculated one from the Alexandria database"}, "values": {"electron_mass_mₑ": "over 50", "electron_masses_by_direction_mₑ": {"in the ab plane": "over 50", "along c": "over 50"}, "electron_density_of_states_mass_mₑ": "over 50", "conduction_bottom_at": "Γ", "distance_to_the_next_conduction_band_eV": 0.0, "hole_mass_mₑ": 3.4, "hole_masses_by_direction_mₑ": {"in the ab plane": 9.8, "along c": 1.5}, "hole_density_of_states_mass_mₑ": 6.8, "effective_density_of_valence_states_at_300_K_per_cm3": 4.5e+20, "valence_top_at": "Γ", "distance_to_the_next_valence_band_eV": 0.16}, "ground_state": {"method": "r²SCAN", "program": "dft", "energy_above_hull_meV_per_atom": 129, "magnetic_order": "none"}, "notes_on_the_results": {"notes": ["Electrons, whose edge lies at Γ: 1300 mₑ in the ab plane and 290 along c, with a harmonic mean of 600. Their density-of-states mass, with all bands and valleys, is 56 mₑ. At the edge's own wavevector, the next band lies 0.03 eV higher. Among the states within 0.1 eV of the edge, that vertical distance falls to zero.", "With spin–orbit coupling the conduction bottom is at M, so the electrons' masses may differ from these.", "The gap of these bands, 1.34 eV, is well under HSE06's with spin–orbit coupling, 2.67, so their edges may be other states than the real ones, or have other shapes."], "on_the_method": {"known_error": "We have no test on bands as narrow as its electrons' and holes', whose masses depend strongly on the functional, and whose real carriers often hop as small polarons."}}, "run_times": {"this_property": ["r²SCAN single point with band energies, 2 runs (18 atoms, 48 k-points): 13 s (bands at 32 k-points) and 15 s (bands at 1 k-point) on 4 vCPUs.", "r²SCAN single point with band energies, 4 runs (18 atoms, 48 k-points): from 9 s (bands at 115 k-points) to 41 s (bands at 320 k-points) on 16 vCPUs, summing to 89 s.", "BoltzTraP2, band interpolation and Boltzmann transport (18 atoms, 8 bands, 308 irreducible k-points): 5 s on 4 vCPUs (AMD EPYC).", "Together these used 26 vCPU-minutes."]}}